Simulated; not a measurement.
{"formula": "C14H20N2O2S", "space_group": "P-1", "property": "electric field gradients and quadrupole couplings", "method": {"name": "r²SCAN+rVV10", "program": "dft", "known_error": "In our tests on 74 crystals, 83 quadrupole couplings of various elements lay typically 10% from the measured ones, and within 25% four times in five, though small ones can be far off."}, "notes": ["The gradients are for atoms at rest. Vzz is the tensor's principal value of largest size. A coupling is the size of eQVzz/h, for the isotope's tabulated quadrupole moment Q (Stone, IAEA, INDC(NDS)-0833, 2021). A site's number counts its element's sites in the structure's order.", "Our tests had no ²H, and no ¹⁴N in a molecule. Where water or a CH₃, NH₃ or NH₄ group turns, a measured coupling is an average, and can be far smaller.", "The remaining notes are on the crystal's structure and ground state.", "In a crystal of molecules, the gap in r²SCAN+rVV10 was typically 35 to 45% narrower than by G₀W₀ in our tests."], "values": {"sites": {"C1": {"Vzz_1e21_V_per_m2": 3.24, "asymmetry": 0.35}, "C2": {"Vzz_1e21_V_per_m2": 2.75, "asymmetry": 0.75}, "C3": {"Vzz_1e21_V_per_m2": 3.89, "asymmetry": 0.22}, "C4": {"Vzz_1e21_V_per_m2": 0.82, "asymmetry": 0.37}, "C5": {"Vzz_1e21_V_per_m2": 2.65, "asymmetry": 0.16}, "C6": {"Vzz_1e21_V_per_m2": 3.38, "asymmetry": 0.19}, "C7": {"Vzz_1e21_V_per_m2": 2.94, "asymmetry": 0.15}, "C8": {"Vzz_1e21_V_per_m2": 2.92, "asymmetry": 0.02}, "C9": {"Vzz_1e21_V_per_m2": 3.96, "asymmetry": 0.05}, "C10": {"Vzz_1e21_V_per_m2": -1.99, "asymmetry": 0.44}, "C11": {"Vzz_1e21_V_per_m2": 3.5, "asymmetry": 0.3}, "C12": {"Vzz_1e21_V_per_m2": 2.86, "asymmetry": 0.19}, "C13": {"Vzz_1e21_V_per_m2": 4.12, "asymmetry": 0.25}, "C14": {"Vzz_1e21_V_per_m2": 2.7, "asymmetry": 0.74}, "H1": {"Vzz_1e21_V_per_m2": 2.81, "asymmetry": 0.05, "isotope": "2H", "quadrupole_coupling_size_MHz": 0.194, "highest_NQR_line_MHz": 0.148}, "H2": {"Vzz_1e21_V_per_m2": 2.62, "asymmetry": 0.07, "isotope": "2H", "quadrupole_coupling_size_MHz": 0.181, "highest_NQR_line_MHz": 0.139}, "H3": {"Vzz_1e21_V_per_m2": 2.73, "asymmetry": 0.03, "isotope": "2H", "quadrupole_coupling_size_MHz": 0.189, "highest_NQR_line_MHz": 0.143}, "H4": {"Vzz_1e21_V_per_m2": 2.91, "asymmetry": 0.05, "isotope": "2H", "quadrupole_coupling_size_MHz": 0.201, "highest_NQR_line_MHz": 0.153}, "H5": {"Vzz_1e21_V_per_m2": 2.66, "asymmetry": 0.08, "isotope": "2H", "quadrupole_coupling_size_MHz": 0.184, "highest_NQR_line_MHz": 0.142}, "H6": {"Vzz_1e21_V_per_m2": 2.87, "asymmetry": 0.04, "isotope": "2H", "quadrupole_coupling_size_MHz": 0.198, "highest_NQR_line_MHz": 0.151}, "H7": {"Vzz_1e21_V_per_m2": 2.69, "asymmetry": 0.06, "isotope": "2H", "quadrupole_coupling_size_MHz": 0.186, "highest_NQR_line_MHz": 0.142}, "H8": {"Vzz_1e21_V_per_m2": 2.86, "asymmetry": 0.07, "isotope": "2H", "quadrupole_coupling_size_MHz": 0.198, "highest_NQR_line_MHz": 0.152}, "H9": {"Vzz_1e21_V_per_m2": 2.54, "asymmetry": 0.07, "isotope": "2H", "quadrupole_coupling_size_MHz": 0.176, "highest_NQR_line_MHz": 0.135}, "H10": {"Vzz_1e21_V_per_m2": 2.78, "asymmetry": 0.05, "isotope": "2H", "quadrupole_coupling_size_MHz": 0.192, "highest_NQR_line_MHz": 0.146}, "H11": {"Vzz_1e21_V_per_m2": 2.88, "asymmetry": 0.05, "isotope": "2H", "quadrupole_coupling_size_MHz": 0.199, "highest_NQR_line_MHz": 0.152}, "H12": {"Vzz_1e21_V_per_m2": 2.84, "asymmetry": 0.05, "isotope": "2H", "quadrupole_coupling_size_MHz": 0.197, "highest_NQR_line_MHz": 0.15}, "H13": {"Vzz_1e21_V_per_m2": 2.78, "asymmetry": 0.08, "isotope": "2H", "quadrupole_coupling_size_MHz": 0.192, "highest_NQR_line_MHz": 0.148}, "H14": {"Vzz_1e21_V_per_m2": 2.77, "asymmetry": 0.06, "isotope": "2H", "quadrupole_coupling_size_MHz": 0.191, "highest_NQR_line_MHz": 0.147}, "H15": {"Vzz_1e21_V_per_m2": 2.84, "asymmetry": 0.04, "isotope": "2H", "quadrupole_coupling_size_MHz": 0.197, "highest_NQR_line_MHz": 0.15}, "H16": {"Vzz_1e21_V_per_m2": 2.88, "asymmetry": 0.06, "isotope": "2H", "quadrupole_coupling_size_MHz": 0.199, "highest_NQR_line_MHz": 0.152}, "H17": {"Vzz_1e21_V_per_m2": 2.77, "asymmetry": 0.04, "isotope": "2H", "quadrupole_coupling_size_MHz": 0.191, "highest_NQR_line_MHz": 0.145}, "H18": {"Vzz_1e21_V_per_m2": 2.72, "asymmetry": 0.07, "isotope": "2H", "quadrupole_coupling_size_MHz": 0.188, "highest_NQR_line_MHz": 0.144}, "H19": {"Vzz_1e21_V_per_m2": 2.67, "asymmetry": 0.07, "isotope": "2H", "quadrupole_coupling_size_MHz": 0.184, "highest_NQR_line_MHz": 0.142}, "H20": {"Vzz_1e21_V_per_m2": 2.85, "asymmetry": 0.04, "isotope": "2H", "quadrupole_coupling_size_MHz": 0.197, "highest_NQR_line_MHz": 0.15}, "O1": {"Vzz_1e21_V_per_m2": 12.4, "asymmetry": 0.18, "isotope": "17O", "quadrupole_coupling_size_MHz": 7.67, "highest_NQR_line_MHz": 2.29}, "O2": {"Vzz_1e21_V_per_m2": 11.6, "asymmetry": 0.17, "isotope": "17O", "quadrupole_coupling_size_MHz": 7.18, "highest_NQR_line_MHz": 2.14}, "N1": {"Vzz_1e21_V_per_m2": 2.98, "asymmetry": 0.02, "Vzz_axis": "towards a neighbouring N", "isotope": "14N", "quadrupole_coupling_size_MHz": 1.47, "highest_NQR_line_MHz": 1.11}, "N2": {"Vzz_1e21_V_per_m2": 12.9, "asymmetry": 0.76, "Vzz_axis": "at 16° to its shortest bond (to N)", "isotope": "14N", "quadrupole_coupling_size_MHz": 6.36, "highest_NQR_line_MHz": 5.98}, "S": {"Vzz_1e21_V_per_m2": 1.37, "asymmetry": 0.5, "isotope": "33S", "quadrupole_coupling_size_MHz": 2.3, "highest_NQR_line_MHz": 1.2}}}, "structure": {"cell": {"a": 7.252, "b": 8.146, "c": 13.576, "alpha": 98.12, "beta": 96.54, "gamma": 114.66}, "sites": [["C", "2i", 0.035, 0.0737, 0.3493], ["C", "2i", 0.1364, 0.0564, 0.633], ["C", "2i", 0.1604, 0.2441, 0.6239], ["C", "2i", 0.217, 0.0111, 0.9432], ["C", "2i", 0.2342, 0.7216, 0.9756], ["C", "2i", 0.2425, 0.8933, 0.0137], ["C", "2i", 0.2525, 0.6086, 0.04], ["C", "2i", 0.2753, 0.9522, 0.1188], ["C", "2i", 0.2836, 0.3678, 0.8061], ["C", "2i", 0.2822, 0.6685, 0.1442], ["C", "2i", 0.2748, 0.6716, 0.5294], ["C", "2i", 0.2971, 0.8419, 0.1838], ["C", "2i", 0.3461, 0.5825, 0.6909], ["C", "2i", 0.3923, 0.6249, 0.5911], ["H", "2i", 0.0496, 0.2103, 0.3442], ["H", "2i", 0.0214, 0.2617, 0.6324], ["H", "2i", 0.073, 0.9341, 0.8876], ["H", "2i", 0.1676, 0.0481, 0.3391], ["H", "2i", 0.1326, 0.3658, 0.8072], ["H", "2i", 0.1339, 0.6731, 0.5484], ["H", "2i", 0.2027, 0.2754, 0.5518], ["H", "2i", 0.2061, 0.6741, 0.8941], ["H", "2i", 0.1985, 0.5798, 0.7022], ["H", "2i", 0.2163, 0.1357, 0.9847], ["H", "2i", 0.237, 0.4717, 0.0105], ["H", "2i", 0.2683, 0.0293, 0.623], ["H", "2i", 0.2794, 0.2368, 0.8166], ["H", "2i", 0.2798, 0.0846, 0.1488], ["H", "2i", 0.315, 0.7056, 0.458], ["H", "2i", 0.3232, 0.8878, 0.2653], ["H", "2i", 0.3439, 0.0517, 0.9014], ["H", "2i", 0.4022, 0.4817, 0.8631], ["H", "2i", 0.4692, 0.6804, 0.7529], ["H", "2i", 0.4684, 0.3787, 0.4288], ["O", "2i", 0.1126, 0.5113, 0.2816], ["O", "2i", 0.2561, 0.3501, 0.1667], ["N", "2i", 0.3344, 0.3953, 0.7042], ["N", "2i", 0.4804, 0.6207, 0.3162], ["S", "2i", 0.2801, 0.5211, 0.2293]], "relaxed_in": "r²SCAN+rVV10", "starting_structure": "a measured one from the Crystallography Open Database"}, "ground_state": {"method": "r²SCAN+rVV10", "program": "dft", "energy_above_hull_meV_per_atom": 253, "magnetic_order": "none"}, "notes_on_the_results": {"notes": ["By Löwdin's projections, N1's p orbital along the axis of Vzz holds 1.11 electrons, and the two across it 1.23 each on average; N2's p orbital along the axis of Vzz holds 0.94 electrons, and the two across it 1.59 each on average. These counts move charge from anions to cations, so they compare only between sites with like neighbours, and to about 0.03 electron. In our tests such counts followed large changes of a gradient, but not always those of about 10%."]}, "run_times": {"this_property": ["r²SCAN+rVV10 single point with electric field gradients (78 atoms, 75 k-points): 18 s on 16 vCPUs (AMD EPYC).", "r²SCAN+rVV10 single point (78 atoms, 75 k-points): 82 s on 16 vCPUs (Intel Xeon).", "Together these used 27 vCPU-minutes."]}}